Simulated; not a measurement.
{"formula": "La3Mg2In4", "space_group": "C2/m", "property": "Bader charges", "method": {"name": "r²SCAN, with Bader's analysis of the density", "program": "our DFT code", "known_error": "In our tests on over 100 crystals, our DFT code's and VASP's mean charges of an element differed by 0.01 e in the median, and by about 0.3 e at most, in perchlorates, where our DFT code's match a calculation with all the electrons."}, "notes": ["Sites are numbered by element in the order of the structure's list, and are given only where an element's atoms differ by 0.05 e or more.", "A Bader charge is not an oxidation state: in a salt it's usually smaller, and in an alloy it also counts how the atoms share the space.", "Our own script averages the atoms' charges, and gives any maximum of the density on a bond between two like atoms of a non-metal or metalloid to those atoms.", "Electrons between the atoms, as in an electride, count as an atom's unless the density has a maximum there."], "values": {"mean_charges_e": {"La": 1.27, "Mg": 1.22, "In": -1.56}, "charges_of_unlike_sites_e": {"In1": -1.79, "In2": -1.33}, "mean_basin_volumes_Å3": {"La": 26.7, "Mg": 10.3, "In": 39.6}}, "structure": {"cell": {"a": 11.788, "b": 4.976, "c": 9.543, "beta": 112.26}, "sites": [["La", "2a", 0, 0, 0], ["La", "4i", 0.3337, 0, 0.3316], ["Mg", "4i", 0.3892, 0, 0.7201], ["In", "4i", 0.0759, 0, 0.4105], ["In", "4i", 0.3047, 0, 0.9694]], "relaxed_in": "r²SCAN", "starting_structure": "a calculated one from the Alexandria database"}, "ground_state": {"method": "r²SCAN", "program": "our DFT code", "energy_above_hull_meV_per_atom": 22, "magnetic_order": "none"}, "run_times": {"this_property": ["Our DFT code, r²SCAN single point with Bader charges (9 atoms, 384 k-points): 18 s on 16 vCPUs (AMD EPYC)."]}}